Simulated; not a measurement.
{"material": "amorphous Sn₀.₅Ti₀.₅O₁.₄₅N₀.₃₆ on GaN", "family": "amorphous insulators on GaN and silicon carbide", "design": {"channel": "GaN", "host": "Ti", "guest": "Sn", "share": 0.5, "nitrogen": 0.2}, "what": "one periodic stack of amorphous Sn₀.₅Ti₀.₅O₁.₄₅N₀.₃₆ and GaN(0001), with two interfaces", "formula": "Ga120Sn20Ti20H18N136O65", "method": "Quenched from the melt with the learned potential PET-MAD, and partly relaxed in r²SCAN with the channel's inner planes held. The barriers use this stack's line-up, HSE06 edges for the channel, and dielectric-dependent PBE0 edges for the vibrating glass. The channel is two mirrored halves, whose backs are capped with hydrogen and face each other across a gap.", "check_against_measurements": {"summary": "Barriers for holes were compared with 18 photoemission values from three groups, mostly of simple oxides on GaN. A change of insulator within one group's values was 0.63 eV off, against 1.03 eV for predicting no change, but among the metal oxides alone it was hardly better than predicting no change. Barriers for electrons failed the same check (1.6 eV off, no better than no change), and oxynitrides, the interface's own dipole and the other properties are unchecked.", "properties": {"barrier for holes": {"bar": "missed, with an error in a change of 0.63 eV, where 0.5 was allowed and predicting no change gives 1.03", "least_change_taken_as_resolved": "0.65 eV"}}, "failed": {"barrier for electrons": "an error in a change of 1.63 eV, against a bar of 0.50 and 1.60 for predicting no change"}}, "known_limit": "Against 12 measured cases on GaN and SiC, ten of this method's conduction edges were within about 0.8 eV, as often high as low. MgO's was about 3 eV too low, and that of an oxide of Al and Ti 1.5 eV too high. So a change in the barrier for electrons between insulators was no better than predicting none.", "caveats": ["By our own rule, a cell is partly crystallised if its cations' strongest Bragg peak is over half a perfect crystal's. Glassy ones have 0.15 to 0.4 of it, and some lie between.", "The hybrid's gaps of these glasses can miss those of real films by about 2 eV either way. Silica's is 9.9 eV against a measured 8.9 (Afanas'ev and Stesmans, 2000), and MgO's barriers on GaN are 2.3 eV for holes and 0.1 for electrons, against a measured 1.2 and 2.8 (Supardan and colleagues, 2019)."], "against_photoemission": "This very pair wasn't compared. In the check's TiO₂ on GaN, the insulator's conduction edge over the channel's valence edge is 0.53 eV above one group's measured value, and the barrier for holes is 0.34 eV above one group's measured value. Nitrogen moves the valence edge, and this design may miss by another amount.", "quench_ps": 13.8, "partly_crystallised": false, "strongest_bragg_peak_of_the_cations": 0.326, "barriers_ev": {"electrons": 0.06, "holes": 0.049}, "r2scan_gap_at_one_k_point_ev": 1.856, "largest_force_left_ev_angstrom": 0.085, "structure_from_learned_potential": {"lattice_angstrom": [[9.567, 5.524, 0.0], [-9.567, 5.524, 0.0], [0.0, 0.0, 46.542]], "sites_fractional": [["Ga", 0.9958, 0.4967, 0.6047], ["Ga", 0.1645, 0.8309, 0.6034], ["Ga", 0.9996, 0.9992, 0.603], ["Ga", 0.1628, 0.3315, 0.6031], ["Ga", 0.3285, 0.6627, 0.6026], ["Ga", 0.3331, 0.168, 0.6041], ["Ga", 0.5003, 0.4988, 0.6018], ["Ga", 0.6631, 0.8313, 0.6026], ["Ga", 0.499, 0.9976, 0.6028], ["Ga", 0.6677, 0.3346, 0.6023], ["Ga", 0.8357, 0.6704, 0.6014], ["Ga", 0.8313, 0.1668, 0.6042], ["N", 0.1623, 0.6629, 0.5896], ["N", 0.3322, 0.9993, 0.5895], ["N", 0.1656, 0.1669, 0.5893], ["N", 0.3318, 0.4964, 0.5891], ["N", 0.4955, 0.8297, 0.5887], ["N", 0.5005, 0.3332, 0.5889], ["N", 0.6667, 0.6675, 0.5886], ["N", 0.8316, 0.9992, 0.5899], ["N", 0.6642, 0.1661, 0.589], ["N", 0.8346, 0.5023, 0.5889], ["N", 0.0009, 0.8348, 0.5883], ["N", 0.997, 0.3316, 0.5893], ["Ga", 0.1656, 0.6659, 0.5476], ["Ga", 0.3332, 0.0001, 0.5476], ["Ga", 0.1668, 0.1668, 0.5474], ["Ga", 0.3329, 0.4992, 0.5471], ["Ga", 0.4992, 0.8329, 0.547], ["Ga", 0.4999, 0.3328, 0.5471], ["Ga", 0.6668, 0.667, 0.5468], ["Ga", 0.8334, 0.0003, 0.5476], ["Ga", 0.6664, 0.1665, 0.5473], ["Ga", 0.8341, 0.5003, 0.5471], ["Ga", 0.0006, 0.8339, 0.5469], ["Ga", 0.9995, 0.3332, 0.5475], ["N", 0.0, 0.5, 0.5333], ["N", 0.1667, 0.8333, 0.5333], ["N", 0.0, 0.0, 0.5333], ["N", 0.1667, 0.3333, 0.5333], ["N", 0.3333, 0.6667, 0.5333], ["N", 0.3333, 0.1667, 0.5333], ["N", 0.5, 0.5, 0.5333], ["N", 0.6667, 0.8333, 0.5333], ["N", 0.5, 0.0, 0.5333], ["N", 0.6667, 0.3333, 0.5333], ["N", 0.8333, 0.6667, 0.5333], ["N", 0.8333, 0.1667, 0.5333], ["Ga", 0.0, 0.5, 0.4912], ["Ga", 0.1667, 0.8333, 0.4912], ["Ga", 0.0, 0.0, 0.4912], ["Ga", 0.1667, 0.3333, 0.4912], ["Ga", 0.3333, 0.6667, 0.4912], ["Ga", 0.3333, 0.1667, 0.4912], ["Ga", 0.5, 0.5, 0.4912], ["Ga", 0.6667, 0.8333, 0.4912], ["Ga", 0.5, 0.0, 0.4912], ["Ga", 0.6667, 0.3333, 0.4912], ["Ga", 0.8333, 0.6667, 0.4912], ["Ga", 0.8333, 0.1667, 0.4912], ["N", 0.1667, 0.6667, 0.4775], ["N", 0.3333, 1.0, 0.4775], ["N", 0.1667, 0.1667, 0.4775], ["N", 0.3333, 0.5, 0.4775], ["N", 0.5, 0.8333, 0.4775], ["N", 0.5, 0.3333, 0.4775], ["N", 0.6667, 0.6667, 0.4775], ["N", 0.8333, 1.0, 0.4775], ["N", 0.6667, 0.1667, 0.4775], ["N", 0.8333, 0.5, 0.4775], ["N", 0.0, 0.8333, 0.4775], ["N", 1.0, 0.3333, 0.4775], ["Ga", 0.1667, 0.6667, 0.4354], ["Ga", 0.3333, 1.0, 0.4354], ["Ga", 0.1667, 0.1667, 0.4354], ["Ga", 0.3333, 0.5, 0.4354], ["Ga", 0.5, 0.8333, 0.4354], ["Ga", 0.5, 0.3333, 0.4354], ["Ga", 0.6667, 0.6667, 0.4354], ["Ga", 0.8333, 1.0, 0.4354], ["Ga", 0.6667, 0.1667, 0.4354], ["Ga", 0.8333, 0.5, 0.4354], ["Ga", 0.0, 0.8333, 0.4354], ["Ga", 1.0, 0.3333, 0.4354], ["N", 0.0, 0.5, 0.4217], ["N", 0.1667, 0.8333, 0.4217], ["N", 0.0, 0.0, 0.4217], ["N", 0.1667, 0.3333, 0.4217], ["N", 0.3333, 0.6667, 0.4217], ["N", 0.3333, 0.1667, 0.4217], ["N", 0.5, 0.5, 0.4217], ["N", 0.6667, 0.8333, 0.4217], ["N", 0.5, 0.0, 0.4217], ["N", 0.6667, 0.3333, 0.4217], ["N", 0.8333, 0.6667, 0.4217], ["N", 0.8333, 0.1667, 0.4217], ["Ga", 0.0, 0.5, 0.3796], ["Ga", 0.1667, 0.8333, 0.3796], ["Ga", 0.0, 0.0, 0.3796], ["Ga", 0.1667, 0.3333, 0.3796], ["Ga", 0.3333, 0.6667, 0.3796], ["Ga", 0.3333, 0.1667, 0.3796], ["Ga", 0.5, 0.5, 0.3796], ["Ga", 0.6667, 0.8333, 0.3796], ["Ga", 0.5, 0.0, 0.3796], ["Ga", 0.6667, 0.3333, 0.3796], ["Ga", 0.8333, 0.6667, 0.3796], ["Ga", 0.8333, 0.1667, 0.3796], ["N", 0.1667, 0.6667, 0.3659], ["N", 0.3333, 1.0, 0.3659], ["N", 0.1667, 0.1667, 0.3659], ["N", 0.3333, 0.5, 0.3659], ["N", 0.5, 0.8333, 0.3659], ["N", 0.5, 0.3333, 0.3659], ["N", 0.6667, 0.6667, 0.3659], ["N", 0.8333, 1.0, 0.3659], ["N", 0.6667, 0.1667, 0.3659], ["N", 0.8333, 0.5, 0.3659], ["N", 0.0, 0.8333, 0.3659], ["N", 1.0, 0.3333, 0.3659], ["H", 0.3333, 1.0, 0.344], ["H", 0.1667, 0.1667, 0.344], ["H", 0.3333, 0.5, 0.344], ["H", 0.5, 0.8333, 0.344], ["H", 0.6667, 0.6667, 0.344], ["H", 0.6667, 0.1667, 0.344], ["H", 0.8333, 0.5, 0.344], ["H", 0.0, 0.8333, 0.344], ["H", 1.0, 0.3333, 0.344], ["Ga", 0.001, 0.5016, 0.9995], ["Ga", 0.1655, 0.8347, 0.9987], ["Ga", 0.0015, 0.0019, 0.9989], ["Ga", 0.1657, 0.3352, 0.9985], ["Ga", 0.3332, 0.6667, 0.9991], ["Ga", 0.3336, 0.1677, 0.0002], ["Ga", 0.5009, 0.5019, 0.9992], ["Ga", 0.6647, 0.8345, 0.0011], ["Ga", 0.4969, 0.9998, 0.0024], ["Ga", 0.665, 0.3367, 0.9994], ["Ga", 0.8335, 0.6708, 0.9995], ["Ga", 0.8359, 0.1706, 0.0022], ["N", 0.1658, 0.6686, 0.0136], ["N", 0.3297, 0.0003, 0.0143], ["N", 0.1671, 0.1679, 0.0135], ["N", 0.3345, 0.5, 0.0132], ["N", 0.4985, 0.8339, 0.0144], ["N", 0.499, 0.3347, 0.0136], ["N", 0.6667, 0.6673, 0.0142], ["N", 0.8344, 0.0015, 0.0134], ["N", 0.6662, 0.1697, 0.0141], ["N", 0.8334, 0.5029, 0.0125], ["N", 0.9996, 0.8347, 0.0135], ["N", 0.0014, 0.3376, 0.0145], ["Ga", 0.1668, 0.6671, 0.0552], ["Ga", 0.332, 0.9998, 0.0559], ["Ga", 0.1667, 0.167, 0.0552], ["Ga", 0.3335, 0.4998, 0.0551], ["Ga", 0.4994, 0.8327, 0.056], ["Ga", 0.4998, 0.3336, 0.0555], ["Ga", 0.6667, 0.6662, 0.0557], ["Ga", 0.8341, 0.9999, 0.0556], ["Ga", 0.6667, 0.1675, 0.0559], ["Ga", 0.8337, 0.5006, 0.0551], ["Ga", 0.0003, 0.8336, 0.0553], ["Ga", 0.0012, 0.3347, 0.0559], ["N", 0.0, 0.5, 0.0696], ["N", 0.1667, 0.8333, 0.0696], ["N", 0.0, 0.0, 0.0696], ["N", 0.1667, 0.3333, 0.0696], ["N", 0.3333, 0.6667, 0.0696], ["N", 0.3333, 0.1667, 0.0696], ["N", 0.5, 0.5, 0.0696], ["N", 0.6667, 0.8333, 0.0696], ["N", 0.5, 0.0, 0.0696], ["N", 0.6667, 0.3333, 0.0696], ["N", 0.8333, 0.6667, 0.0696], ["N", 0.8333, 0.1667, 0.0696], ["Ga", 0.0, 0.5, 0.1116], ["Ga", 0.1667, 0.8333, 0.1116], ["Ga", 0.0, 0.0, 0.1116], ["Ga", 0.1667, 0.3333, 0.1116], ["Ga", 0.3333, 0.6667, 0.1116], ["Ga", 0.3333, 0.1667, 0.1116], ["Ga", 0.5, 0.5, 0.1116], ["Ga", 0.6667, 0.8333, 0.1116], ["Ga", 0.5, 0.0, 0.1116], ["Ga", 0.6667, 0.3333, 0.1116], ["Ga", 0.8333, 0.6667, 0.1116], ["Ga", 0.8333, 0.1667, 0.1116], ["N", 0.1667, 0.6667, 0.1254], ["N", 0.3333, 1.0, 0.1254], ["N", 0.1667, 0.1667, 0.1254], ["N", 0.3333, 0.5, 0.1254], ["N", 0.5, 0.8333, 0.1254], ["N", 0.5, 0.3333, 0.1254], ["N", 0.6667, 0.6667, 0.1254], ["N", 0.8333, 1.0, 0.1254], ["N", 0.6667, 0.1667, 0.1254], ["N", 0.8333, 0.5, 0.1254], ["N", 0.0, 0.8333, 0.1254], ["N", 1.0, 0.3333, 0.1254], ["Ga", 0.1667, 0.6667, 0.1674], ["Ga", 0.3333, 1.0, 0.1674], ["Ga", 0.1667, 0.1667, 0.1674], ["Ga", 0.3333, 0.5, 0.1674], ["Ga", 0.5, 0.8333, 0.1674], ["Ga", 0.5, 0.3333, 0.1674], ["Ga", 0.6667, 0.6667, 0.1674], ["Ga", 0.8333, 1.0, 0.1674], ["Ga", 0.6667, 0.1667, 0.1674], ["Ga", 0.8333, 0.5, 0.1674], ["Ga", 0.0, 0.8333, 0.1674], ["Ga", 1.0, 0.3333, 0.1674], ["N", 0.0, 0.5, 0.1812], ["N", 0.1667, 0.8333, 0.1812], ["N", 0.0, 0.0, 0.1812], ["N", 0.1667, 0.3333, 0.1812], ["N", 0.3333, 0.6667, 0.1812], ["N", 0.3333, 0.1667, 0.1812], ["N", 0.5, 0.5, 0.1812], ["N", 0.6667, 0.8333, 0.1812], ["N", 0.5, 0.0, 0.1812], ["N", 0.6667, 0.3333, 0.1812], ["N", 0.8333, 0.6667, 0.1812], ["N", 0.8333, 0.1667, 0.1812], ["Ga", 0.0, 0.5, 0.2232], ["Ga", 0.1667, 0.8333, 0.2232], ["Ga", 0.0, 0.0, 0.2232], ["Ga", 0.1667, 0.3333, 0.2232], ["Ga", 0.3333, 0.6667, 0.2232], ["Ga", 0.3333, 0.1667, 0.2232], ["Ga", 0.5, 0.5, 0.2232], ["Ga", 0.6667, 0.8333, 0.2232], ["Ga", 0.5, 0.0, 0.2232], ["Ga", 0.6667, 0.3333, 0.2232], ["Ga", 0.8333, 0.6667, 0.2232], ["Ga", 0.8333, 0.1667, 0.2232], ["N", 0.1667, 0.6667, 0.237], ["N", 0.3333, 1.0, 0.237], ["N", 0.1667, 0.1667, 0.237], ["N", 0.3333, 0.5, 0.237], ["N", 0.5, 0.8333, 0.237], ["N", 0.5, 0.3333, 0.237], ["N", 0.6667, 0.6667, 0.237], ["N", 0.8333, 1.0, 0.237], ["N", 0.6667, 0.1667, 0.237], ["N", 0.8333, 0.5, 0.237], ["N", 0.0, 0.8333, 0.237], ["N", 1.0, 0.3333, 0.237], ["H", 0.3333, 1.0, 0.2589], ["H", 0.1667, 0.1667, 0.2589], ["H", 0.3333, 0.5, 0.2589], ["H", 0.5, 0.8333, 0.2589], ["H", 0.6667, 0.6667, 0.2589], ["H", 0.6667, 0.1667, 0.2589], ["H", 0.8333, 0.5, 0.2589], ["H", 0.0, 0.8333, 0.2589], ["H", 1.0, 0.3333, 0.2589], ["N", 0.1571, 0.832, 0.6442], ["Ti", 0.6752, 0.999, 0.665], ["O", 0.5541, 0.7662, 0.8604], ["O", 0.8221, 0.2905, 0.9112], ["O", 0.6326, 0.6329, 0.6907], ["O", 0.5055, 0.6776, 0.9074], ["O", 0.0425, 0.693, 0.9082], ["O", 0.6967, 0.3671, 0.6416], ["O", 0.695, 0.4021, 0.6945], ["O", 0.5407, 0.2074, 0.7471], ["O", 0.1271, 0.7356, 0.7461], ["N", 0.656, 0.996, 0.9106], ["O", 0.5505, 0.9841, 0.8582], ["Sn", 0.3246, 0.4888, 0.8994], ["O", 0.6489, 0.5502, 0.9089], ["Ti", 0.1434, 0.1521, 0.7783], ["O", 0.5936, 0.4012, 0.7991], ["O", 0.6318, 0.8264, 0.642], ["Sn", 0.7124, 0.8164, 0.7118], ["O", 0.93, 0.6962, 0.6952], ["O", 0.1699, 0.0091, 0.9143], ["Ti", 0.8314, 0.0085, 0.8996], ["O", 0.8154, 0.0845, 0.8631], ["O", 0.6515, 0.8104, 0.9622], ["Ti", 0.0206, 0.8409, 0.6649], ["Ti", 0.0922, 0.7068, 0.8691], ["Sn", 0.4781, 0.6546, 0.6652], ["O", 0.2864, 0.758, 0.8663], ["O", 0.527, 0.5215, 0.6417], ["N", 0.3377, 0.3217, 0.9103], ["O", 0.7959, 0.8325, 0.8499], ["Sn", 0.1701, 0.1752, 0.9359], ["Sn", 0.9211, 0.166, 0.7167], ["O", 0.9909, 0.9968, 0.8026], ["Sn", 0.8216, 0.9162, 0.7752], ["O", 0.3245, 0.6568, 0.9607], ["O", 0.6571, 0.1306, 0.6901], ["Ti", 0.296, 0.0979, 0.7179], ["O", 0.9631, 0.0958, 0.755], ["Sn", 0.3355, 0.0014, 0.6609], ["N", 0.339, 0.1763, 0.6445], ["Ti", 0.2559, 0.6241, 0.8391], ["O", 0.8464, 0.69, 0.6417], ["Sn", 0.6761, 0.1682, 0.8789], ["O", 0.2897, 0.2108, 0.8051], ["O", 0.3193, 0.4902, 0.6865], ["Ti", 0.6917, 0.4595, 0.8361], ["Sn", 0.5249, 0.3586, 0.929], ["N", 0.1649, 0.8349, 0.9575], ["Ti", 0.6186, 0.5672, 0.7792], ["O", 0.6868, 0.3098, 0.8518], ["Ti", 0.489, 0.8518, 0.8906], ["O", 0.31, 0.6235, 0.6416], ["O", 0.6535, 0.3281, 0.9595], ["Ti", 0.5909, 0.3762, 0.7271], ["O", 0.8309, 0.6943, 0.9591], ["O", 0.8862, 0.8314, 0.738], ["O", 0.1561, 0.5052, 0.9115], ["O", 0.7918, 0.7252, 0.7925], ["Sn", 0.3117, 0.4074, 0.726], ["O", 0.5384, 0.5105, 0.9596], ["O", 0.1294, 0.237, 0.7044], ["O", 0.5311, 0.8118, 0.6945], ["Ti", 0.66, 0.6832, 0.8783], ["Sn", 0.3384, 0.006, 0.9343], ["O", 0.2511, 0.0909, 0.7579], ["Sn", 0.1327, 0.4755, 0.67], ["N", 0.9486, 0.3427, 0.6947], ["O", 0.492, 0.0164, 0.9631], ["O", 0.1425, 0.3158, 0.6435], ["N", 0.3065, 0.7266, 0.8022], ["O", 0.8302, 0.1862, 0.9625], ["Sn", 0.1805, 0.6696, 0.9385], ["N", 0.6719, 0.9259, 0.8009], ["O", 0.9806, 0.4677, 0.6442], ["Ti", 0.274, 0.7167, 0.7268], ["O", 0.7263, 0.0813, 0.7397], ["Sn", 0.996, 0.3331, 0.9359], ["O", 0.0113, 0.9937, 0.6429], ["N", 0.1538, 0.9986, 0.6902], ["N", 0.7935, 0.1564, 0.6439], ["O", 0.5995, 0.5347, 0.8544], ["Ti", 0.4194, 0.1915, 0.7864], ["Sn", 0.1688, 0.1693, 0.6654], ["Ti", 0.6691, 0.6888, 0.9407], ["O", 0.075, 0.5637, 0.8451], ["O", 0.3395, 0.1711, 0.9592], ["O", 0.5078, 0.4735, 0.7467], ["Sn", 0.6941, 0.5274, 0.6632], ["O", 0.3525, 0.8429, 0.9157], ["Sn", 0.4871, 0.7774, 0.7797], ["O", 0.3922, 0.0081, 0.7031], ["Ti", 0.6868, 0.9264, 0.8404], ["O", 0.0173, 0.9978, 0.9592], ["N", 0.524, 0.1722, 0.9115], ["Ti", 0.5603, 0.053, 0.7298], ["Ti", 0.2494, 0.8403, 0.7835], ["O", 0.4997, 0.6078, 0.7946], ["O", 0.3091, 0.5856, 0.7406], ["O", 0.2045, 0.3162, 0.7621], ["Ti", 0.9319, 0.694, 0.7335], ["O", 0.0763, 0.8497, 0.8576], ["N", 0.814, 0.8272, 0.9094], ["Ti", 0.795, 0.2953, 0.6691], ["O", 0.6397, 0.7729, 0.752], ["O", 0.3013, 0.5083, 0.8579], ["Sn", 0.9437, 0.8119, 0.8248], ["O", 0.0083, 0.5014, 0.959], ["O", 0.8629, 0.608, 0.8389], ["Sn", 0.6623, 0.1586, 0.9412], ["O", 0.0954, 0.814, 0.7994], ["N", 0.1407, 0.313, 0.9592], ["O", 0.4904, 0.9805, 0.643], ["N", 0.4266, 0.8821, 0.7492], ["N", 0.3997, 0.2862, 0.7096], ["O", 0.3927, 0.0312, 0.797], ["N", 0.823, 0.9952, 0.6898], ["Sn", 0.9954, 0.8339, 0.9324], ["O", 0.765, 0.5413, 0.7453], ["O", 0.9928, 0.1588, 0.9126], ["O", 0.2004, 0.6588, 0.6924]]}, "structure_after_r2scan": {"lattice_angstrom": [[9.567, 5.524, 0.0], [-9.567, 5.524, 0.0], [0.0, 0.0, 46.542]], "sites_fractional": [["Ga", 0.9979, 0.4957, 0.6046], ["Ga", 0.1676, 0.8304, 0.6031], ["Ga", 0.0021, 0.9983, 0.603], ["Ga", 0.1652, 0.3301, 0.6029], ["Ga", 0.331, 0.6613, 0.6023], ["Ga", 0.336, 0.167, 0.6038], ["Ga", 0.5026, 0.4979, 0.6013], ["Ga", 0.6652, 0.8306, 0.6026], ["Ga", 0.5015, 0.9967, 0.6025], ["Ga", 0.6698, 0.3333, 0.6017], ["Ga", 0.8384, 0.6701, 0.6012], ["Ga", 0.8333, 0.1657, 0.6035], ["N", 0.1645, 0.6617, 0.5896], ["N", 0.3351, 0.9985, 0.5893], ["N", 0.1678, 0.1657, 0.5893], ["N", 0.3339, 0.4951, 0.5889], ["N", 0.4979, 0.8288, 0.5887], ["N", 0.5028, 0.3324, 0.5887], ["N", 0.6694, 0.6673, 0.5886], ["N", 0.8338, 0.9979, 0.5899], ["N", 0.6663, 0.165, 0.5888], ["N", 0.837, 0.5019, 0.5887], ["N", 0.0038, 0.8345, 0.5884], ["N", 0.9996, 0.3312, 0.5892], ["Ga", 0.1658, 0.6658, 0.5475], ["Ga", 0.3336, 1.0, 0.5475], ["Ga", 0.167, 0.1667, 0.5474], ["Ga", 0.3331, 0.499, 0.547], ["Ga", 0.4995, 0.8328, 0.547], ["Ga", 0.5001, 0.3328, 0.547], ["Ga", 0.6672, 0.6672, 0.5468], ["Ga", 0.8337, 0.0, 0.5476], ["Ga", 0.6665, 0.1663, 0.5471], ["Ga", 0.8345, 0.5004, 0.547], ["Ga", 0.0009, 0.834, 0.5468], ["Ga", 0.9999, 0.3333, 0.5474], ["N", 0.0, 0.5, 0.5333], ["N", 0.1667, 0.8333, 0.5333], ["N", 0.0, 0.0, 0.5333], ["N", 0.1667, 0.3333, 0.5333], ["N", 0.3333, 0.6667, 0.5333], ["N", 0.3333, 0.1667, 0.5333], ["N", 0.5, 0.5, 0.5333], ["N", 0.6667, 0.8333, 0.5333], ["N", 0.5, 0.0, 0.5333], ["N", 0.6667, 0.3333, 0.5333], ["N", 0.8333, 0.6667, 0.5333], ["N", 0.8333, 0.1667, 0.5333], ["Ga", 0.0, 0.5, 0.4912], ["Ga", 0.1667, 0.8333, 0.4912], ["Ga", 0.0, 0.0, 0.4912], ["Ga", 0.1667, 0.3333, 0.4912], ["Ga", 0.3333, 0.6667, 0.4912], ["Ga", 0.3333, 0.1667, 0.4912], ["Ga", 0.5, 0.5, 0.4912], ["Ga", 0.6667, 0.8333, 0.4912], ["Ga", 0.5, 0.0, 0.4912], ["Ga", 0.6667, 0.3333, 0.4912], ["Ga", 0.8333, 0.6667, 0.4912], ["Ga", 0.8333, 0.1667, 0.4912], ["N", 0.1667, 0.6667, 0.4775], ["N", 0.3333, 1.0, 0.4775], ["N", 0.1667, 0.1667, 0.4775], ["N", 0.3333, 0.5, 0.4775], ["N", 0.5, 0.8333, 0.4775], ["N", 0.5, 0.3333, 0.4775], ["N", 0.6667, 0.6667, 0.4775], ["N", 0.8333, 1.0, 0.4775], ["N", 0.6667, 0.1667, 0.4775], ["N", 0.8333, 0.5, 0.4775], ["N", 0.0, 0.8333, 0.4775], ["N", 1.0, 0.3333, 0.4775], ["Ga", 0.1667, 0.6667, 0.4354], ["Ga", 0.3333, 1.0, 0.4354], ["Ga", 0.1667, 0.1667, 0.4354], ["Ga", 0.3333, 0.5, 0.4354], ["Ga", 0.5, 0.8333, 0.4354], ["Ga", 0.5, 0.3333, 0.4354], ["Ga", 0.6667, 0.6667, 0.4354], ["Ga", 0.8333, 1.0, 0.4354], ["Ga", 0.6667, 0.1667, 0.4354], ["Ga", 0.8333, 0.5, 0.4354], ["Ga", 0.0, 0.8333, 0.4354], ["Ga", 1.0, 0.3333, 0.4354], ["N", 0.0, 0.5, 0.4217], ["N", 0.1667, 0.8333, 0.4217], ["N", 0.0, 0.0, 0.4217], ["N", 0.1667, 0.3333, 0.4217], ["N", 0.3333, 0.6667, 0.4217], ["N", 0.3333, 0.1667, 0.4217], ["N", 0.5, 0.5, 0.4217], ["N", 0.6667, 0.8333, 0.4217], ["N", 0.5, 0.0, 0.4217], ["N", 0.6667, 0.3333, 0.4217], ["N", 0.8333, 0.6667, 0.4217], ["N", 0.8333, 0.1667, 0.4217], ["Ga", 0.0, 0.5, 0.3796], ["Ga", 0.1667, 0.8333, 0.3796], ["Ga", 0.0, 0.0, 0.3796], ["Ga", 0.1667, 0.3333, 0.3796], ["Ga", 0.3333, 0.6667, 0.3796], ["Ga", 0.3333, 0.1667, 0.3796], ["Ga", 0.5, 0.5, 0.3796], ["Ga", 0.6667, 0.8333, 0.3796], ["Ga", 0.5, 0.0, 0.3796], ["Ga", 0.6667, 0.3333, 0.3796], ["Ga", 0.8333, 0.6667, 0.3796], ["Ga", 0.8333, 0.1667, 0.3796], ["N", 0.1667, 0.6667, 0.3659], ["N", 0.3333, 1.0, 0.3659], ["N", 0.1667, 0.1667, 0.3659], ["N", 0.3333, 0.5, 0.3659], ["N", 0.5, 0.8333, 0.3659], ["N", 0.5, 0.3333, 0.3659], ["N", 0.6667, 0.6667, 0.3659], ["N", 0.8333, 1.0, 0.3659], ["N", 0.6667, 0.1667, 0.3659], ["N", 0.8333, 0.5, 0.3659], ["N", 0.0, 0.8333, 0.3659], ["N", 1.0, 0.3333, 0.3659], ["H", 0.3333, 1.0, 0.344], ["H", 0.1667, 0.1667, 0.344], ["H", 0.3333, 0.5, 0.344], ["H", 0.5, 0.8333, 0.344], ["H", 0.6667, 0.6667, 0.344], ["H", 0.6667, 0.1667, 0.344], ["H", 0.8333, 0.5, 0.344], ["H", 0.0, 0.8333, 0.344], ["H", 1.0, 0.3333, 0.344], ["Ga", 0.0, 0.5014, 0.0002], ["Ga", 0.1656, 0.8354, 0.9994], ["Ga", 0.0014, 0.0022, 0.9994], ["Ga", 0.1647, 0.3354, 0.9988], ["Ga", 0.3316, 0.6674, 0.9996], ["Ga", 0.3336, 0.1689, 0.0004], ["Ga", 0.5009, 0.5026, 0.9999], ["Ga", 0.6648, 0.8344, 0.0006], ["Ga", 0.4962, 0.9994, 0.0019], ["Ga", 0.6642, 0.3366, 0.9997], ["Ga", 0.8341, 0.6706, 0.0007], ["Ga", 0.8347, 0.1703, 0.0024], ["N", 0.1646, 0.6687, 0.0139], ["N", 0.3307, 0.0016, 0.0141], ["N", 0.1673, 0.1686, 0.0136], ["N", 0.3342, 0.5011, 0.0132], ["N", 0.4992, 0.8345, 0.0141], ["N", 0.4989, 0.3353, 0.0138], ["N", 0.667, 0.6682, 0.0143], ["N", 0.834, 0.0014, 0.0133], ["N", 0.6647, 0.1691, 0.014], ["N", 0.8324, 0.502, 0.0129], ["N", 0.0, 0.8356, 0.0139], ["N", 0.0003, 0.3372, 0.0147], ["Ga", 0.1665, 0.6671, 0.0556], ["Ga", 0.3323, 0.0, 0.0559], ["Ga", 0.1668, 0.1672, 0.0554], ["Ga", 0.3334, 0.5, 0.0552], ["Ga", 0.4996, 0.8329, 0.0559], ["Ga", 0.4997, 0.3337, 0.0557], ["Ga", 0.6666, 0.6665, 0.0559], ["Ga", 0.8338, 0.9998, 0.0557], ["Ga", 0.6663, 0.1673, 0.0559], ["Ga", 0.8335, 0.5003, 0.0554], ["Ga", 0.0004, 0.8338, 0.0556], ["Ga", 0.001, 0.3346, 0.0561], ["N", 0.0, 0.5, 0.0696], ["N", 0.1667, 0.8333, 0.0696], ["N", 0.0, 0.0, 0.0696], ["N", 0.1667, 0.3333, 0.0696], ["N", 0.3333, 0.6667, 0.0696], ["N", 0.3333, 0.1667, 0.0696], ["N", 0.5, 0.5, 0.0696], ["N", 0.6667, 0.8333, 0.0696], ["N", 0.5, 0.0, 0.0696], ["N", 0.6667, 0.3333, 0.0696], ["N", 0.8333, 0.6667, 0.0696], ["N", 0.8333, 0.1667, 0.0696], ["Ga", 0.0, 0.5, 0.1116], ["Ga", 0.1667, 0.8333, 0.1116], ["Ga", 0.0, 0.0, 0.1116], ["Ga", 0.1667, 0.3333, 0.1116], ["Ga", 0.3333, 0.6667, 0.1116], ["Ga", 0.3333, 0.1667, 0.1116], ["Ga", 0.5, 0.5, 0.1116], ["Ga", 0.6667, 0.8333, 0.1116], ["Ga", 0.5, 0.0, 0.1116], ["Ga", 0.6667, 0.3333, 0.1116], ["Ga", 0.8333, 0.6667, 0.1116], ["Ga", 0.8333, 0.1667, 0.1116], ["N", 0.1667, 0.6667, 0.1254], ["N", 0.3333, 1.0, 0.1254], ["N", 0.1667, 0.1667, 0.1254], ["N", 0.3333, 0.5, 0.1254], ["N", 0.5, 0.8333, 0.1254], ["N", 0.5, 0.3333, 0.1254], ["N", 0.6667, 0.6667, 0.1254], ["N", 0.8333, 1.0, 0.1254], ["N", 0.6667, 0.1667, 0.1254], ["N", 0.8333, 0.5, 0.1254], ["N", 0.0, 0.8333, 0.1254], ["N", 1.0, 0.3333, 0.1254], ["Ga", 0.1667, 0.6667, 0.1674], ["Ga", 0.3333, 1.0, 0.1674], ["Ga", 0.1667, 0.1667, 0.1674], ["Ga", 0.3333, 0.5, 0.1674], ["Ga", 0.5, 0.8333, 0.1674], ["Ga", 0.5, 0.3333, 0.1674], ["Ga", 0.6667, 0.6667, 0.1674], ["Ga", 0.8333, 1.0, 0.1674], ["Ga", 0.6667, 0.1667, 0.1674], ["Ga", 0.8333, 0.5, 0.1674], ["Ga", 0.0, 0.8333, 0.1674], ["Ga", 1.0, 0.3333, 0.1674], ["N", 0.0, 0.5, 0.1812], ["N", 0.1667, 0.8333, 0.1812], ["N", 0.0, 0.0, 0.1812], ["N", 0.1667, 0.3333, 0.1812], ["N", 0.3333, 0.6667, 0.1812], ["N", 0.3333, 0.1667, 0.1812], ["N", 0.5, 0.5, 0.1812], ["N", 0.6667, 0.8333, 0.1812], ["N", 0.5, 0.0, 0.1812], ["N", 0.6667, 0.3333, 0.1812], ["N", 0.8333, 0.6667, 0.1812], ["N", 0.8333, 0.1667, 0.1812], ["Ga", 0.0, 0.5, 0.2232], ["Ga", 0.1667, 0.8333, 0.2232], ["Ga", 0.0, 0.0, 0.2232], ["Ga", 0.1667, 0.3333, 0.2232], ["Ga", 0.3333, 0.6667, 0.2232], ["Ga", 0.3333, 0.1667, 0.2232], ["Ga", 0.5, 0.5, 0.2232], ["Ga", 0.6667, 0.8333, 0.2232], ["Ga", 0.5, 0.0, 0.2232], ["Ga", 0.6667, 0.3333, 0.2232], ["Ga", 0.8333, 0.6667, 0.2232], ["Ga", 0.8333, 0.1667, 0.2232], ["N", 0.1667, 0.6667, 0.237], ["N", 0.3333, 1.0, 0.237], ["N", 0.1667, 0.1667, 0.237], ["N", 0.3333, 0.5, 0.237], ["N", 0.5, 0.8333, 0.237], ["N", 0.5, 0.3333, 0.237], ["N", 0.6667, 0.6667, 0.237], ["N", 0.8333, 1.0, 0.237], ["N", 0.6667, 0.1667, 0.237], ["N", 0.8333, 0.5, 0.237], ["N", 0.0, 0.8333, 0.237], ["N", 1.0, 0.3333, 0.237], ["H", 0.3333, 1.0, 0.2589], ["H", 0.1667, 0.1667, 0.2589], ["H", 0.3333, 0.5, 0.2589], ["H", 0.5, 0.8333, 0.2589], ["H", 0.6667, 0.6667, 0.2589], ["H", 0.6667, 0.1667, 0.2589], ["H", 0.8333, 0.5, 0.2589], ["H", 0.0, 0.8333, 0.2589], ["H", 1.0, 0.3333, 0.2589], ["N", 0.1652, 0.8304, 0.644], ["Ti", 0.6836, 0.0013, 0.6644], ["O", 0.5925, 0.7653, 0.8657], ["O", 0.818, 0.29, 0.9112], ["O", 0.6438, 0.6324, 0.6896], ["O", 0.4554, 0.6808, 0.9102], ["O", 0.0437, 0.6981, 0.9087], ["O", 0.7012, 0.3636, 0.6409], ["O", 0.7095, 0.4034, 0.6934], ["O", 0.5555, 0.2096, 0.7468], ["O", 0.1611, 0.747, 0.7433], ["N", 0.6534, 0.0014, 0.9096], ["O", 0.5858, 0.9859, 0.855], ["Sn", 0.3142, 0.4858, 0.8982], ["O", 0.6352, 0.5536, 0.9096], ["Ti", 0.1605, 0.1507, 0.7784], ["O", 0.6015, 0.3912, 0.7965], ["O", 0.6367, 0.8256, 0.6423], ["Sn", 0.7214, 0.8132, 0.7111], ["O", 0.9503, 0.694, 0.6945], ["O", 0.1701, 0.0128, 0.9143], ["Ti", 0.8328, 0.0046, 0.9024], ["O", 0.8497, 0.0495, 0.8648], ["O", 0.6588, 0.8118, 0.9614], ["Ti", 0.0291, 0.8379, 0.6645], ["Ti", 0.156, 0.7491, 0.8746], ["Sn", 0.4843, 0.6512, 0.6648], ["O", 0.341, 0.7738, 0.8615], ["O", 0.5331, 0.5191, 0.6412], ["N", 0.3327, 0.3235, 0.9104], ["O", 0.8202, 0.8035, 0.8474], ["Sn", 0.1685, 0.1781, 0.9363], ["Sn", 0.9344, 0.1652, 0.7168], ["O", 0.0133, 0.987, 0.8012], ["Sn", 0.8428, 0.913, 0.7746], ["O", 0.3242, 0.6693, 0.9612], ["O", 0.668, 0.1322, 0.6895], ["Ti", 0.3065, 0.095, 0.7172], ["O", 0.9784, 0.0944, 0.7547], ["Sn", 0.3426, 0.9992, 0.6609], ["N", 0.3436, 0.1725, 0.6442], ["Ti", 0.2614, 0.6237, 0.837], ["O", 0.8535, 0.6883, 0.6416], ["Sn", 0.6609, 0.1612, 0.88], ["O", 0.3048, 0.2065, 0.8046], ["O", 0.3283, 0.4832, 0.6855], ["Ti", 0.7055, 0.4408, 0.8322], ["Sn", 0.517, 0.3589, 0.9296], ["N", 0.167, 0.8379, 0.9581], ["Ti", 0.6357, 0.5655, 0.7779], ["O", 0.7035, 0.2919, 0.849], ["Ti", 0.4878, 0.8357, 0.8909], ["O", 0.3171, 0.6216, 0.6413], ["O", 0.6497, 0.3279, 0.9596], ["Ti", 0.6076, 0.3782, 0.7264], ["O", 0.8366, 0.6915, 0.9601], ["O", 0.9023, 0.8308, 0.7355], ["O", 0.1466, 0.502, 0.9114], ["O", 0.8123, 0.7228, 0.7892], ["Sn", 0.3258, 0.4062, 0.7254], ["O", 0.5405, 0.5121, 0.9603], ["O", 0.1406, 0.2328, 0.7042], ["O", 0.5284, 0.799, 0.6957], ["Ti", 0.7, 0.6834, 0.875], ["Sn", 0.336, 0.0065, 0.9342], ["O", 0.2659, 0.0884, 0.7574], ["Sn", 0.1418, 0.474, 0.6694], ["N", 0.9598, 0.3389, 0.694], ["O", 0.4901, 0.0141, 0.962], ["O", 0.1476, 0.3132, 0.6432], ["N", 0.3205, 0.7189, 0.8], ["O", 0.8277, 0.1875, 0.9628], ["Sn", 0.1749, 0.6685, 0.939], ["N", 0.6967, 0.9206, 0.8017], ["O", 0.9857, 0.4651, 0.6442], ["Ti", 0.3083, 0.7248, 0.7234], ["O", 0.7483, 0.102, 0.7403], ["Sn", 0.9924, 0.3333, 0.9363], ["O", 0.017, 0.9912, 0.6429], ["N", 0.1627, 0.9965, 0.69], ["N", 0.8011, 0.1548, 0.6435], ["O", 0.6321, 0.5212, 0.8545], ["Ti", 0.4338, 0.186, 0.7851], ["Sn", 0.1744, 0.1663, 0.6649], ["Ti", 0.6817, 0.6872, 0.942], ["O", 0.0982, 0.5967, 0.8512], ["O", 0.3404, 0.175, 0.9591], ["O", 0.5273, 0.4797, 0.7448], ["Sn", 0.6994, 0.5236, 0.662], ["O", 0.3237, 0.8432, 0.9094], ["Sn", 0.511, 0.7825, 0.7799], ["O", 0.4024, 0.0043, 0.7033], ["Ti", 0.7076, 0.9224, 0.8415], ["O", 0.0184, 0.999, 0.9597], ["N", 0.5183, 0.1738, 0.9115], ["Ti", 0.5791, 0.0597, 0.7298], ["Ti", 0.2706, 0.8378, 0.7802], ["O", 0.5197, 0.6079, 0.7939], ["O", 0.3268, 0.5868, 0.7386], ["O", 0.2206, 0.315, 0.7613], ["Ti", 0.9525, 0.6962, 0.7325], ["O", 0.1006, 0.8475, 0.8555], ["N", 0.8221, 0.8231, 0.9097], ["Ti", 0.807, 0.2974, 0.6688], ["O", 0.6579, 0.7755, 0.7515], ["O", 0.3037, 0.5059, 0.8561], ["Sn", 0.9654, 0.7938, 0.8216], ["O", 0.0059, 0.5017, 0.9596], ["O", 0.8725, 0.5816, 0.8271], ["Sn", 0.6614, 0.1627, 0.9412], ["O", 0.1143, 0.8036, 0.7962], ["N", 0.1408, 0.3176, 0.9595], ["O", 0.498, 0.982, 0.6428], ["N", 0.4543, 0.888, 0.7493], ["N", 0.4144, 0.2854, 0.7098], ["O", 0.409, 0.0267, 0.796], ["N", 0.8259, 0.9942, 0.6902], ["Sn", 0.0002, 0.8369, 0.9329], ["O", 0.7837, 0.5419, 0.7436], ["O", 0.9918, 0.1614, 0.9143], ["O", 0.214, 0.6575, 0.691]]}, "definitions": "The barrier for holes is the channel's valence edge less the insulator's, and that for electrons is the insulator's conduction edge less the channel's. By our own rule, the glass's valence edge passes over one filled level for every 20 anions, which in oxides usually puts it 0.2 to 0.7 eV under the highest, and with nitrogen can put it further. Its conduction edge passes over up to as many empty levels that are spread over fewer than ten atoms.", "run_times": ["r²SCAN and HSE06 on the channel's crystal (4 atoms): 11 s on 16 vCPUs (Intel Xeon).", "melt, quench and vibrations of the glass with PET-MAD, 6 runs (107 atoms): 877 to 2,845 s each on 4 vCPUs (AMD EPYC, Intel Xeon).", "r²SCAN relaxation of the glass in the DFT code, 6 runs (107 atoms): 274 to 1,668 s each on 16 vCPUs (AMD EPYC, Intel Xeon).", "levels of the glass in the DFT code, once with HSE06 and twice with dielectric-dependent PBE0, 6 runs (107 atoms): 598 to 853 s each on 16 vCPUs (Intel Xeon).", "melt and quench of the insulator on the channel with PET-MAD, 10 runs (289 atoms): 1,271 to 1,899 s each on 16 vCPUs (AMD EPYC).", "r²SCAN relaxation of the stack in the DFT code, 10 runs (379 atoms): 464 to 1,783 s each on 16 vCPUs (AMD EPYC, Intel Xeon)."]}